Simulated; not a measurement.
{"formula": "CeNiAl4", "space_group": "Cmcm", "property": "surface energy and work function", "of": {"face": "(0 0 1)", "termination": "half a plane of Al, with Al at 0.35 Å and CeNiAl at 1.65 Å beneath it as cut"}, "method": {"name": "r²SCAN on a slab", "program": "dft", "known_error": "In our r²SCAN tests on four faces of Fe and Ni, work functions were 0.25 to 1.0 eV too low, and Fe's mean surface energy matched measurement; other magnets' are untested."}, "notes": ["The slab was started in the crystal's magnetic order, and no other was tried at the face.", "Its f electrons can settle in other orbitals than the crystal's, which isn't checked directly. In our tests that moved a metal's surface energy by about 0.1 J/m², and made an oxide's far too high.", "The surface stress is rough: in our test on one face of a metal, it went from 0.8 to 1.9 N/m with the mesh and the thickness.", "The moments are sizes, for each element's outermost atoms, however deep those lie. Each is within a sphere whose radius is about 0.4 of its atom's shortest bond, so a change in that bond at the face changes the value by that alone.", "The cut leaves half of one plane on each side, and a face that ends in a whole plane can have very different values.", "The cut breaks 24.9 Ce–Al (3.10 to 3.33 Å), 18.7 Al–Al (2.85 to 3.30 Å) and 6.2 Ni–Al (2.39 Å) bonds per nm², for the two new faces together.", "The slab is bare and stoichiometric. A learned potential (PET-OMat) chose its cut and starting positions, from which r²SCAN relaxed it. A reconstruction may have been missed, and no other thickness was tried.", "The remaining notes are on the crystal's structure and ground state.", "r²SCAN leaves the 4f electron of trivalent Ce at the Fermi level, which can make an insulator a metal. A partly filled 4f shell has several states in r²SCAN, and a calculation can end in one that is up to 0.1 eV per atom above the lowest.", "r²SCAN can give a metal moments that are too large, or that the real one lacks, and can choose the wrong order."], "caution": "The crystal's structure or ground state is in some doubt; see the notes after the results.", "structure": {"cell": {"a": 4.113, "b": 15.631, "c": 6.597}, "sites": [["Ce", "4c", 0, 0.3856, 0.25], ["Ni", "4c", 0, 0.7257, 0.25], ["Al", "4a", 0, 0, 0], ["Al", "4c", 0, 0.5789, 0.25], ["Al", "8f", 0, 0.1911, 0.0537]], "relaxed_in": "r²SCAN", "starting_structure": "a calculated one from the Materials Project", "slab": {"atoms": 48, "thickness_A": 13.2, "surface_cell": {"a": 8.08, "b": 8.23, "gamma": 104.7}}}, "values": {"surface_energy_J_per_m2": 1.62, "work_function_eV": 4.01, "tensile_surface_stress_averaged_over_directions_N_per_m": 0.9, "outer_atoms_move_out_from_slab_middle_A": {"Al": -0.41}, "moment_within_spheres_of_topmost_atoms_μB": {"Ce": 0.94}, "their_moment_within_spheres_in_the_crystal_μB": {"Ce": 0.79}}, "ground_state": {"method": "r²SCAN", "program": "dft", "energy_above_hull_meV_per_atom": 1, "magnetic_order": "antiferromagnetic"}, "notes_on_the_results": {"notes": ["Another cut of this face gives 1.64 J/m², as the mean of its two sides.", "The remaining notes are on the crystal's structure and ground state.", "In its magnetic order, a distortion shifts atoms by up to 0.01 Å, which is averaged out in the structure that is given."]}, "run_times": {"this_property": ["The learned potential PET-OMat, first guess at the structure, which DFT may not use (24 atoms): 7 s on 4 vCPUs (AMD EPYC).", "The learned potential PET-OMat, screening and relaxations of candidate slabs, 6 runs: from 8 s (at most 96 atoms) to 4.1 min (at most 96 atoms, 9 faces) on 16 vCPUs, summing to 11 min.", "r²SCAN relaxation in a fixed cell, 5 runs (spin-polarised, cell with vacuum): from 2.1 min (48 atoms, 25 k-points, 5 steps) to 7.9 min (120 atoms, 9 k-points, 7 steps) on 16 vCPUs (AMD EPYC), summing to 22 min.", "r²SCAN single point, 8 runs (spin-polarised): from 2.4 min (24 atoms, 490 k-points) to 13 min (120 atoms, 20 k-points, cell with vacuum) on 16 vCPUs (AMD EPYC), summing to 48 min.", "Together these used 22 vCPU-hours.", "These runs were for 5 cuts of its faces together."]}}